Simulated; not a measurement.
{"formula": "BaLaCuSe2S", "space_group": "Cmcm", "property": "electronic permittivity and Born charges", "method": {"name": "HSE06 perturbation theory, with the ions held, on the structure from r²SCAN+rVV10", "program": "dft", "known_error": "In our tests of HSE06 on 19 crystals without moments, the electronic permittivity was typically 2% from the measured one, and at worst 35% too low."}, "notes": ["The indices and the reflectance, at normal incidence, hold well below the gap and above the vibrations, and the polarisability is by Clausius and Mossotti's relation. A single permittivity is a mean over directions, and the single index and the reflectance follow from the mean electronic permittivity. The principal indices are listed lowest first, and the birefringence is their spread.", "Tensors have x along a and y in the plane of a and b, and a Born tensor is that of the atom at its site's listed position, with a row for each direction of the field.", "The structure's stability wasn't tested in HSE06.", "The remaining notes are on the crystal's structure and ground state.", "r²SCAN+rVV10 puts Cu's and Ag's filled d levels too high, so such a compound's gap is typically 0.6 to 1.1 eV too narrow, and can close."], "caution": "Some of these results are doubtful; see the notes after them.", "values": {"electronic_permittivity": 6.14, "refractive_index": 2.48, "principal_refractive_indices": [2.398, 2.511, 2.524], "birefringence": 0.126, "reflectance_below_the_gap": 0.181, "electronic_polarisability_Å3_per_formula_unit": 23.7, "electronic_permittivity_tensor": [[6.37, 0, 0], [0, 5.75, 0], [0, 0, 6.31]], "born_charges_e": [{"site": "Ba", "mean": 2.88, "tensor": [[2.64, 0, 0], [0, 3.38, 0], [0, 0, 2.61]]}, {"site": "La", "mean": 3.89, "tensor": [[4.34, 0, 0], [0, 2.7, 0.44], [0, 0.53, 4.63]]}, {"site": "Cu", "mean": 0.55, "tensor": [[0.7, 0, 0], [0, 0.49, 0], [0, 0, 0.46]]}, {"site": "Se", "mean": -2.39, "tensor": [[-2.69, 0, 0], [0, -2.27, 0.27], [0, 0.48, -2.2]]}, {"site": "S", "mean": -2.54, "tensor": [[-2.29, 0, 0], [0, -2.03, 0], [0, 0, -3.3]]}]}, "structure": {"cell": {"a": 4.225, "b": 13.765, "c": 10.831}, "sites": [["Ba", "4c", 0, 0.2652, 0.25], ["La", "4a", 0, 0, 0], ["Cu", "4c", 0, 0.5321, 0.25], ["Se", "8f", 0, 0.3573, 0.5712], ["S", "4c", 0, 0.9379, 0.25]], "relaxed_in": "r²SCAN+rVV10", "starting_structure": "a calculated one from the Open Quantum Materials Database"}, "ground_state": {"method": "r²SCAN+rVV10", "program": "dft", "energy_above_hull_meV_per_atom": 2, "magnetic_order": "none"}, "notes_on_the_results": {"notes": ["Those differ slightly, which adds to the error of any difference between the runs, and can by itself fail a check.", "The field's k-mesh was a little too coarse. So HSE06's response is corrected by two thirds of the change that r²SCAN shows from that mesh to a converged one, since HSE06's electronic permittivity changed by about that share in our tests. Uncorrected, the mean electronic permittivity is 6.04.", "Where the gap without exact exchange is narrow or closed, as it is here, HSE06's electronic permittivity can be far off."]}, "run_times": {"this_property": ["HSE06 single point (12 atoms, 20 k-points): 18 s on 16 vCPUs (AMD EPYC).", "HSE06 DFPT permittivity and Born charges with their ground state (12 atoms, 20 k-points): 21 min on 16 vCPUs (AMD EPYC).", "r²SCAN DFPT permittivity and Born charges with their ground state (12 atoms, 20 k-points): 35 s on 16 vCPUs (AMD EPYC).", "r²SCAN DFPT permittivity and Born charges with their ground state (12 atoms, 81 k-points, further k-points of its own for the field's response): 47 s on 16 vCPUs (AMD EPYC).", "Together these used 6.0 vCPU-hours."]}}